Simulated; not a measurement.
{"formula": "SiO2", "space_group": "P2_1/c", "property": "Bader charges", "method": {"name": "r²SCAN, with Bader's analysis of the density", "program": "our DFT code", "known_error": "In our tests on over 100 crystals, our DFT code's and VASP's mean charges of an element differed by 0.01 e in the median, and by about 0.3 e at most, in perchlorates, where our DFT code's match a calculation with all the electrons."}, "notes": ["A Bader charge is not an oxidation state: in a salt it's usually smaller, and in an alloy it also counts how the atoms share the space.", "Our own script averages the atoms' charges, and gives any maximum of the density on a bond between two like atoms of a non-metal or metalloid to those atoms.", "The remaining notes are on the crystal's structure and ground state.", "The gap in r²SCAN is typically 20 to 30% too narrow, by our tests."], "caution": "The crystal's structure or ground state is in some doubt; see the notes after the results.", "structure": {"cell": {"a": 8.524, "b": 4.939, "c": 9.796, "beta": 124.09}, "sites": [["Si", "4e", 0.1241, 0.107, 0.2876], ["Si", "4e", 0.374, 0.2414, 0.6628], ["O", "4e", 0.057, 0.7041, 0.768], ["O", "4e", 0.1988, 0.1602, 0.1708], ["O", "4e", 0.2959, 0.164, 0.4754], ["O", "4e", 0.4723, 0.5197, 0.2796]], "relaxed_in": "r²SCAN", "starting_structure": "a calculated one from the Materials Project"}, "values": {"mean_charges_e": {"Si": 3.37, "O": -1.68}, "mean_basin_volumes_Å3": {"Si": 2.7, "O": 18.9}}, "ground_state": {"method": "r²SCAN", "program": "our DFT code", "energy_above_hull_meV_per_atom": 8, "magnetic_order": "none"}, "notes_on_the_results": {"notes": ["The basins leave out 5% of the cell, where the density is under 0.001 electrons per bohr³.", "The remaining notes are on the crystal's structure and ground state.", "The crystal lies 8 meV per atom above another structure of this formula, a measured one (COD 9005017) in space group P3_221."]}, "run_times": {"this_property": ["Our DFT code, r²SCAN single point with Bader charges (24 atoms, 120 k-points): 15 s on 16 vCPUs (AMD EPYC)."]}}